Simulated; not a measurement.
{"property": "binding energies and charge levels of a defect pair", "host": "wurtzite AlN", "formula": "AlN", "space_group": "P6_3mc", "defect": "Ge on a site of Al next to a vacancy of N", "symbol": "Ge_Al–v_N", "method": "The defects' values and the gaps are calculated by DFT, and not measured. The main ones are the hybrid HSE06's, with PBE0's and r²SCAN's beside them where those were obtained. The program is the DFT code, a plane-wave PAW code, at 420 eV, with one mean-value k-point in each supercell. In every functional the cell is held at r²SCAN's lattice, and the host's sites and the distances between them are r²SCAN's. At each charge r²SCAN relaxed many starts in the small cell (sites, bonds made or broken, spins and random moves), and the best of those in the main cell. HSE06 then relaxed the best few at the charges that might be stable, with further starts where a carrier might settle on one atom. PBE0, whose gap is wider, relaxed HSE06's lowest states again. Charged cells have Kumagai and Oba's correction (Phys. Rev. B 89, 195205), by our own code, with the static permittivity. Band edges are the perfect crystal's in the same functional, a hybrid's from a coarse mesh plus r²SCAN's change to a fine one, and they aren't shifted to the measured gap. As a check of the size, r²SCAN's lowest structures were relaxed again in the large cell. There is no spin–orbit coupling, dispersion term or vibrational energy. Each run's spin is collinear and fixed. Open shells with no net spin were tried only on dangling bonds in a covalent crystal, or where some moments had turned over by themselves. Holes on separate anions were mostly tried only with parallel spins, so their net spin is undecided.", "known_error": "Against 60 measured levels of pairs, most of them in Si and none a deep one in an oxide, this method's HSE06 missed by 0.09 eV on average and by at most 0.42, so close levels or spins may be in the wrong order, and 14 of the 60 came out metastable or at or beyond a band's edge. Against 18 measured binding energies HSE06 missed by 0.21 eV on average and by at most 0.74, nearly always binding too strongly. Other functionals' values weren't checked against measurements. Levels in wide-gap oxides and nitrides are probably less sure, since they move with the share of exact exchange. The large cell moved about 95% of r²SCAN's levels and bindings by 0.09 eV or less, though it tends to move a layered host's further. Searching 61 defects again, with three times the random moves, found a lower state in HSE06 for 5 of them, by 0.2 to 0.5 eV, and at 7 of 183 stable charges.", "definitions": "The two parts are nearest neighbours of their kinds of site, and an interstitial lies beside its partner or on an atom beside it. A binding energy is the separate parts' energy less the pair's, so it's positive where they attract. At a fixed charge the parts share it in the cheapest way that their counted states allow, which may leave a hole (h⁺) or an electron (e⁻) to the crystal. At a given Fermi level each has its own stable charge, and electrons come and go at that level. A neutral defect is the lowest of its neutral state and its charged ones with their carriers given to the crystal, at the band's edge or self-trapped. Each charge has the lowest sites, shape and spin that were found for it, so a level may join states on unlike sites. Levels are thermodynamic. Stable charges, structures and unlabelled values are HSE06's. A level at or just beyond an edge is of a localised state, and may lie inside the real gap, above all where HSE06's is too narrow. Another functional's values are for the same charges, from its own valence band, and may lie outside its own gap. They're left out where no such state was obtained in it, or its lowest isn't counted. A state isn't counted if a carrier has over 30% of its weight spread on the far half of the atoms, so shallow, hydrogen-like levels are missing, and such a donor or acceptor shows as charged across the gap. Nor is one in which the host breaks down at an extreme charge, by joining its anions with more holes than the parts bring or by further atoms leaving their sites, though most that have a milder charge's shape do count, as do most pairs with v_O at +2. Such states weren't searched in full. A state's energy is its cell's less the perfect cell's, with its electrons exchanged at the valence band's top and no reservoir for its atoms. Its nearest atoms are in Å from its middle. An atom's moment is the spin in its share of the cell, which can be a neighbour's dangling bond's. A small v is a vacancy.", "notes_with_values_in_HSE06_unless_they_name_another_method": ["Some of these results are doubtful; see the notes after them."], "band_gap_eV": {"HSE06": 5.6, "PBE0": 6.32, "r2SCAN": 4.88}, "binding_energies": {"at_fixed_charge": [{"reaction": "Ge_Al(+1) + v_N(+2) → Ge_Al–v_N(+3)", "binding_eV": {"HSE06": -0.92, "PBE0": -0.92, "r2SCAN": -0.84, "r2SCAN_in_the_large_cell": -0.84}}, {"reaction": "Ge_Al(+1) + v_N(+1) → Ge_Al–v_N(+2)", "binding_eV": {"HSE06": 0.0, "PBE0": -0.01, "r2SCAN": 0.09, "r2SCAN_in_the_large_cell": 0.08}}, {"reaction": "Ge_Al(+1) + v_N(0) → Ge_Al–v_N(+1)", "binding_eV": {"HSE06": 1.23, "PBE0": 1.23, "r2SCAN": 1.34, "r2SCAN_in_the_large_cell": 1.35}}, {"reaction": "Ge_Al(+1) + v_N(-1) → Ge_Al–v_N(0)", "binding_eV": {"HSE06": 2.6, "PBE0": 2.61, "r2SCAN": 2.73, "r2SCAN_in_the_large_cell": 2.73}}, {"reaction": "Ge_Al(-1) + v_N(-1) → Ge_Al–v_N(-2)", "binding_eV": {"HSE06": 2.7, "PBE0": 2.7, "r2SCAN": 2.84, "r2SCAN_in_the_large_cell": 2.83}}, {"reaction": "Ge_Al(-1) + v_N(-2) → Ge_Al–v_N(-3)", "binding_eV": {"HSE06": 3.27, "PBE0": 3.28, "r2SCAN": 3.32, "r2SCAN_in_the_large_cell": 3.32}}, {"reaction": "Ge_Al(-1) + v_N(-2) + e⁻ → Ge_Al–v_N(-4)", "binding_eV": {"HSE06": 3.46}}], "by_fermi_level_in_HSE06": [{"fermi_level": "the valence band's top", "reaction": "Ge_Al(+1) + v_N(+3) + e⁻ → Ge_Al–v_N(+3)", "binding_eV": {"HSE06": -1.74}}, {"fermi_level": "mid-gap", "reaction": "Ge_Al(+1) + v_N(+1) → Ge_Al–v_N(+2)", "binding_eV": {"HSE06": 0.0}}, {"fermi_level": "the conduction band's bottom", "reaction": "Ge_Al(-1) + v_N(-2) + e⁻ → Ge_Al–v_N(-4)", "binding_eV": {"HSE06": 3.46}}], "between_neutral_defects_in_HSE06": {"binding_eV": {"HSE06": 3.06}, "with_their_carriers_in_the_crystal": []}}, "stable_charges_in_HSE06": [3, 2, 1, 0, -2, -3, -4], "charge_transition_levels": [{"transition": "(+3/+2)", "above_valence_band_eV": {"HSE06": 0.02, "PBE0": 0.39, "r2SCAN": -0.51, "r2SCAN_in_the_large_cell": -0.5}, "below_conduction_band_in_HSE06_eV": 5.58}, {"transition": "(+2/+1)", "above_valence_band_eV": {"HSE06": 3.0, "PBE0": 3.38, "r2SCAN": 2.35, "r2SCAN_in_the_large_cell": 2.34}, "below_conduction_band_in_HSE06_eV": 2.59}, {"transition": "(+1/0)", "above_valence_band_eV": {"HSE06": 3.41, "PBE0": 3.79, "r2SCAN": 2.89, "r2SCAN_in_the_large_cell": 2.9}, "below_conduction_band_in_HSE06_eV": 2.19}, {"transition": "(0/-2)", "above_valence_band_eV": {"HSE06": 4.72, "PBE0": 5.1, "r2SCAN": 4.1, "r2SCAN_in_the_large_cell": 4.11}, "below_conduction_band_in_HSE06_eV": 0.88}, {"transition": "(-2/-3)", "above_valence_band_eV": {"HSE06": 4.81, "PBE0": 5.18, "r2SCAN": 4.17, "r2SCAN_in_the_large_cell": 4.14}, "below_conduction_band_in_HSE06_eV": 0.79}, {"transition": "(-3/-4)", "above_valence_band_eV": {"HSE06": 5.4, "PBE0": 5.78, "r2SCAN": 4.9, "r2SCAN_in_the_large_cell": 4.84}, "below_conduction_band_in_HSE06_eV": 0.2}], "levels_of_metastable_charges_between": [{"transition": "(0/-1)", "above_valence_band_eV": {"HSE06": 4.73, "PBE0": 5.11, "r2SCAN": 4.05, "r2SCAN_in_the_large_cell": 4.05}, "below_conduction_band_in_HSE06_eV": 0.87}, {"transition": "(-1/-2)", "above_valence_band_eV": {"HSE06": 4.72, "PBE0": 5.09, "r2SCAN": 4.15, "r2SCAN_in_the_large_cell": 4.16}, "below_conduction_band_in_HSE06_eV": 0.88}], "levels_at_or_just_beyond_an_edge_in_HSE06": [{"transition": "(+4/+3)", "above_valence_band_eV": {"HSE06": -0.07, "PBE0": 0.3, "r2SCAN": -0.79, "r2SCAN_in_the_large_cell": -0.73}, "below_conduction_band_in_HSE06_eV": 5.67, "below_conduction_band_in_PBE0_eV": 6.02}], "parts_alone": {"Ge_Al": {"stable_charges_in_HSE06": [1, -1], "charge_transition_levels": [{"transition": "(+1/-1)", "above_valence_band_eV": {"HSE06": 4.77, "PBE0": 5.15, "r2SCAN": 4.16, "r2SCAN_in_the_large_cell": 4.16}, "below_conduction_band_in_HSE06_eV": 0.83}], "levels_of_metastable_charges_between": [{"transition": "(+1/0)", "above_valence_band_eV": {"HSE06": 5.24, "PBE0": 5.63, "r2SCAN": 4.56, "r2SCAN_in_the_large_cell": 4.56}, "below_conduction_band_in_HSE06_eV": 0.36}, {"transition": "(0/-1)", "above_valence_band_eV": {"HSE06": 4.3, "PBE0": 4.67, "r2SCAN": 3.76, "r2SCAN_in_the_large_cell": 3.75}, "below_conduction_band_in_HSE06_eV": 1.3}]}, "v_N": {"stable_charges_in_HSE06": [3, 2, 1, 0, -1, -2], "charge_transition_levels": [{"transition": "(+3/+2)", "above_valence_band_eV": {"HSE06": 0.82, "PBE0": 1.19, "r2SCAN": 0.17, "r2SCAN_in_the_large_cell": 0.21}, "below_conduction_band_in_HSE06_eV": 4.78}, {"transition": "(+2/+1)", "above_valence_band_eV": {"HSE06": 0.93, "PBE0": 1.3, "r2SCAN": 0.42, "r2SCAN_in_the_large_cell": 0.42}, "below_conduction_band_in_HSE06_eV": 4.67}, {"transition": "(+1/0)", "above_valence_band_eV": {"HSE06": 4.24, "PBE0": 4.62, "r2SCAN": 3.6, "r2SCAN_in_the_large_cell": 3.6}, "below_conduction_band_in_HSE06_eV": 1.36}, {"transition": "(0/-1)", "above_valence_band_eV": {"HSE06": 4.78, "PBE0": 5.16, "r2SCAN": 4.28, "r2SCAN_in_the_large_cell": 4.28}, "below_conduction_band_in_HSE06_eV": 0.82}, {"transition": "(-1/-2)", "above_valence_band_eV": {"HSE06": 5.38, "PBE0": 5.76, "r2SCAN": 4.64, "r2SCAN_in_the_large_cell": 4.63}, "below_conduction_band_in_HSE06_eV": 0.22}], "levels_at_or_just_beyond_an_edge_in_HSE06": [{"transition": "(-2/-3)", "above_valence_band_eV": {"HSE06": 5.86, "PBE0": 6.25, "r2SCAN": 5.44, "r2SCAN_in_the_large_cell": 5.45}, "below_conduction_band_in_HSE06_eV": -0.26, "below_conduction_band_in_PBE0_eV": 0.08}]}}, "states": [{"method": "HSE06", "charge": 4, "stable_for_fermi_levels_eV": null, "net_spin_μB": 0, "structure": "One Ge lies 0.76 Å from a 4-fold site of Al, with 4 N at 1.82 to 2.13 Å. A 4-fold site of N is empty, 2.66 Å from the Ge.", "energy_eV": {"HSE06": -3371.988}, "of_which_Kumagai_Oba_correction_eV": 3.11}, {"method": "HSE06", "charge": 3, "stable_for_fermi_levels_eV": [0.0, 0.02], "net_spin_μB": 1, "structure": "One Ge lies on a 4-fold site of Al, with 3 N at 1.85 to 1.86 Å. A 4-fold site of N is empty, 1.96 Å from the Ge. Of the host's other atoms, these have drawn together: Al–N from 3.08 to 2.27 Å. Its largest moments, in μB, are 0.38 on Ge.", "energy_eV": {"HSE06": -3372.061}, "of_which_Kumagai_Oba_correction_eV": 1.742, "nearest_atoms": ["Ge -0.81 0.47 0.31", "N -0.74 2.20 -0.32", "N -2.27 -0.46 -0.32", "N -0.75 0.43 2.17", "Al 0.80 -2.56 0.38", "Al 2.61 0.59 0.37", "Al 0.81 -0.47 -2.88"], "next_state_found": {"method": "HSE06", "higher_by_eV": {"HSE06": 0.37}, "net_spin_μB": 1, "structure": "One Ge lies on a 4-fold site of Al, with 3 N at 1.84 Å. A 4-fold site of N is empty, 2.04 Å from the Ge. Its largest moments, in μB, are 0.30 on Ge, 0.10 on Al, 0.10 on Al and 0.10 on Al."}}, {"method": "HSE06", "charge": 2, "stable_for_fermi_levels_eV": [0.02, 3.0], "net_spin_μB": 0, "structure": "One Ge lies on a 4-fold site of Al, with 3 N at 1.91 to 1.92 Å. A 4-fold site of N is empty, 1.73 Å from the Ge.", "energy_eV": {"HSE06": -3372.04}, "of_which_Kumagai_Oba_correction_eV": 0.796, "nearest_atoms": ["Ge -0.71 0.41 0.28", "N -0.83 2.23 -0.28", "N -2.35 -0.40 -0.28", "N -0.83 0.48 2.19", "Al 0.69 -2.35 0.37", "Al 2.39 0.58 0.37", "Al 0.70 -0.40 -2.62"], "next_state_found": {"method": "HSE06", "higher_by_eV": {"HSE06": 0.18}, "net_spin_μB": 0, "structure": "One Ge lies on a 4-fold site of Al, with 3 N at 1.90 Å. A 4-fold site of N is empty, 1.75 Å from the Ge."}}, {"method": "HSE06", "charge": 1, "stable_for_fermi_levels_eV": [3.0, 3.41], "net_spin_μB": 1, "structure": "One Ge lies on a 4-fold site of Al, with 3 N at 1.92 to 1.93 Å. A 4-fold site of N is empty, 1.83 Å from the Ge. Its largest moments, in μB, are 0.22 on Ge, 0.15 on Al, 0.14 on Al and 0.12 on Al.", "energy_eV": {"HSE06": -3369.036}, "of_which_Kumagai_Oba_correction_eV": 0.213, "nearest_atoms": ["Ge -0.75 0.44 0.30", "Al 2.34 0.43 0.27", "Al 0.80 -2.26 0.27", "N -0.84 2.27 -0.29", "N -2.37 -0.41 -0.29", "N -0.84 0.48 2.23", "Al 0.79 -0.46 -2.29"], "next_state_found": {"method": "HSE06", "higher_by_eV": {"HSE06": 0.08}, "net_spin_μB": 1, "structure": "One Ge lies on a 4-fold site of Al, with 3 N at 1.92 Å. A 4-fold site of N is empty, 1.83 Å from the Ge. Its largest moments, in μB, are 0.23 on Ge, 0.12 on Al, 0.12 on Al and 0.12 on Al."}}, {"method": "HSE06", "charge": 0, "stable_for_fermi_levels_eV": [3.41, 4.72], "net_spin_μB": 0, "structure": "One Ge lies on a 4-fold site of Al, with 3 N at 1.96 Å. A 4-fold site of N is empty, 1.84 Å from the Ge.", "energy_eV": {"HSE06": -3365.629}, "of_which_Kumagai_Oba_correction_eV": 0, "nearest_atoms": ["Ge 0.00 0.00 -0.92", "Al 1.47 -0.84 1.61", "Al -0.01 1.70 1.62", "Al -1.48 -0.84 1.62", "N 1.57 -0.91 -1.68", "N -0.01 1.81 -1.66", "N -1.57 -0.90 -1.67"]}, {"method": "HSE06", "charge": -1, "stable_for_fermi_levels_eV": null, "net_spin_μB": 1, "structure": "One Ge lies on a 4-fold site of Al, with 3 N at 1.97 to 2.01 Å. A 4-fold site of N is empty, 1.75 Å from the Ge. Its largest moments, in μB, are 0.18 on Al, 0.17 on Al and 0.17 on Al.", "energy_eV": {"HSE06": -3360.903}, "of_which_Kumagai_Oba_correction_eV": 0.179}, {"method": "HSE06", "charge": -2, "stable_for_fermi_levels_eV": [4.72, 4.81], "net_spin_μB": 0, "structure": "One Ge lies 0.87 Å from a 4-fold site of N, with 3 N at 2.25 to 2.86 Å and 3 Al at 2.37 to 2.44 Å. A 4-fold site of Al is empty, 1.03 Å from the Ge.", "energy_eV": {"HSE06": -3356.184}, "of_which_Kumagai_Oba_correction_eV": 0.778, "nearest_atoms": ["Ge -0.45 -0.19 -0.18", "N 0.39 1.89 -0.42", "N 2.15 -0.79 -0.48", "N 0.45 0.20 2.50", "Al -2.71 0.36 0.28", "Al -1.03 -0.64 -2.46", "Al -0.94 -2.54 0.27"], "next_state_found": {"method": "HSE06", "higher_by_eV": {"HSE06": 0.03}, "net_spin_μB": 0, "structure": "One Ge lies 0.83 Å from a 4-fold site of N, with 4 Al at 2.38 to 2.87 Å and 3 N at 2.50 to 2.65 Å. A 4-fold site of Al is empty, 1.06 Å from the Ge."}}, {"method": "HSE06", "charge": -3, "stable_for_fermi_levels_eV": [4.81, 5.4], "net_spin_μB": 1, "structure": "One Ge lies 0.80 Å from a 4-fold site of N, with 4 Al at 2.34 to 2.77 Å and 3 N at 2.72 to 3.00 Å. A 4-fold site of Al is empty, 1.09 Å from the Ge. Of the host's other atoms, these have drawn together: N–Al from 3.08 to 2.14 Å. Its largest moments, in μB, are 0.38 on Ge, 0.11 on Al, 0.11 on Al and 0.10 on N.", "energy_eV": {"HSE06": -3351.377}, "of_which_Kumagai_Oba_correction_eV": 1.734, "nearest_atoms": ["Ge -0.46 -0.27 -0.14", "N 0.47 2.27 -0.51", "N 2.20 -0.73 -0.51", "Al -2.68 0.38 0.22", "Al -1.01 -2.51 0.22", "Al -1.03 -0.60 -2.41", "N 0.48 0.28 2.65"]}, {"method": "HSE06", "charge": -4, "stable_for_fermi_levels_eV": [5.4, 5.6], "net_spin_μB": 0, "structure": "One Ge lies 0.87 Å from a 4-fold site of N, with 4 Al at 2.32 to 2.69 Å and 3 N at 2.83 to 2.99 Å. A 4-fold site of Al is empty, 1.02 Å from the Ge. Of the host's other atoms, these have drawn together: N–Al from 3.08 to 2.06 Å.", "energy_eV": {"HSE06": -3345.975}, "of_which_Kumagai_Oba_correction_eV": 3.055, "nearest_atoms": ["Ge -0.43 -0.25 -0.12", "N 0.47 2.39 -0.57", "N 2.31 -0.79 -0.58", "Al -2.67 0.27 0.17", "Al -1.11 -2.46 0.17", "Al -1.07 -0.62 -2.35", "N 0.46 0.27 2.69"]}], "search": {"charges_tried": [-6, -5, -4, -3, -2, -1, 0, 1, 2, 3, 4, 5, 6], "r2SCAN_relaxations_in_the_small_cell": 585, "r2SCAN_relaxations_in_the_main_cell": 62, "HSE06_relaxations": 27}, "host_crystal": {"lattice": "relaxed in r²SCAN", "primitive_cell_Å": ["3.1066 0.0000 0.0000", "-1.5533 2.6904 0.0000", "0.0000 0.0000 4.9785"], "atoms_Å": ["Al 0.0000 1.7936 0.0010", "Al 1.5533 0.8968 2.4902", "N 0.0000 1.7936 1.9008", "N 1.5533 0.8968 4.3900"], "static_permittivity_in_r2SCAN_xx_yy_zz": [7.7, 7.7, 9.1], "supercells": {"small": {"atoms": 72, "nearest_image_Å": 9.6}, "main": {"atoms": 160, "nearest_image_Å": 12.4, "matrix": [[-4, 0, 0], [1, -2, 2], [2, 5, 0]], "k_point": [0.188, 0.145, 0.25]}, "large": {"atoms": 320, "nearest_image_Å": 15.9}}}, "notes_on_the_results": {"notes_with_values_in_HSE06_unless_they_name_another_method": ["Ge_Al–v_N(+4) has a charge correction of 3.1 eV, so its energy is less sure.", "Ge_Al–v_N(-4) has a charge correction of 3.1 eV, so its energy is less sure.", "The search of Ge_Al–v_N(-3) was cut short, or few of its relaxations ended as this defect, so a lower state may be missing.", "v_N(-1) has another spin within 0.1 eV, so its spin is undecided."]}, "run_times": ["search of many r²SCAN relaxations, four at a time, in the small cell, 18 runs (71 to 72 atoms): 192 to 1,055 s each on 16 vCPUs (AMD EPYC, Intel Xeon).", "r²SCAN relaxation, in the main cell, 68 runs: 26 to 152 s each on 8 vCPUs (AMD EPYC, Intel Xeon).", "HSE06 band edges, in the primitive cell (4 atoms): 8 s on 32 vCPUs (AMD EPYC).", "r²SCAN band edges, in the primitive cell, 2 runs (4 atoms): 6 to 10 s each on 32 vCPUs (AMD EPYC).", "HSE06 relaxation, in the main cell, 28 runs: 5 to 13 s each on one H100.", "r²SCAN relaxation, in the large cell: 29 s on 32 vCPUs (AMD EPYC).", "r²SCAN relaxation, in the large cell, 9 runs: 4 to 7 s each on one H100.", "PBE0 relaxation, in the main cell, 10 runs: 4 to 6 s each on one H100.", "PBE0 band edges, in the primitive cell (4 atoms): 9 s on 32 vCPUs (AMD EPYC)."]}